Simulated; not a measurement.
{"formula": "ScZrAg2", "space_group": "P4mm", "property": "Bader charges", "method": {"name": "r²SCAN, with Bader's analysis of the density", "program": "our DFT code", "known_error": "In our tests on over 100 crystals, our DFT code's and VASP's mean charges of an element differed by 0.01 e in the median, and by about 0.3 e at most, in perchlorates, where our DFT code's match a calculation with all the electrons."}, "notes": ["Sites are numbered by element in the order of the structure's list, and are given only where an element's atoms differ by 0.05 e or more.", "A Bader charge is not an oxidation state: in a salt it's usually smaller, and in an alloy it also counts how the atoms share the space.", "Our own script averages the atoms' charges, and gives any maximum of the density on a bond between two like atoms of a non-metal or metalloid to those atoms.", "Electrons between the atoms, as in an electride, count as an atom's unless the density has a maximum there."], "values": {"mean_charges_e": {"Sc": 1.31, "Zr": 0.29, "Ag": -0.8}, "charges_of_unlike_sites_e": {"Ag1": -0.77, "Ag2": -0.83}, "mean_basin_volumes_Å3": {"Sc": 12.8, "Zr": 22.8, "Ag": 22.1}}, "structure": {"cell": {"a": 3.473, "c": 6.624}, "sites": [["Sc", "1a", 0, 0, 0], ["Zr", "1b", 0.5, 0.5, 0.2914], ["Ag", "1a", 0, 0, 0.5358], ["Ag", "1b", 0.5, 0.5, 0.7643]], "relaxed_in": "r²SCAN", "starting_structure": "a calculated one from the Alexandria database"}, "ground_state": {"method": "r²SCAN", "program": "our DFT code", "energy_above_hull_meV_per_atom": 77, "magnetic_order": "none"}, "run_times": {"this_property": ["Our DFT code, r²SCAN single point with Bader charges (4 atoms, 2,700 k-points): 32 s on 4 vCPUs (Intel Xeon)."]}}